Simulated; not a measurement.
{"formula": "La2Ti2O7", "space_group": "C2/m", "property": "Seebeck coefficient against doping and temperature", "of": {"carriers": "electrons"}, "method": {"name": "Boltzmann equation at a constant relaxation time, on r²SCAN's bands with spin–orbit coupling", "program": "The DFT code and BoltzTraP2 26.3.1", "known_error": "In our only tests with gaps over 1 eV in r²SCAN, on three oxides and TiCoSb, whose gaps reach 2.2 eV, it fell short of all 14 measured coefficients, typically by a third."}, "notes": ["BoltzTraP2 interpolated the bands from 182 k-points that symmetry leaves distinct, and misses further points near the edges by about 3 meV.", "Each mass is that of one parabolic band with as many electrons and the same conductivity or Seebeck coefficient.", "The values without an axis are for grains of all orientations side by side. In so low a symmetry the axes are the conductivity's principal ones, which are found anew at each doping and temperature.", "While one sign of carrier conducts, the coefficient depends on how the relaxation time changes with energy, and not on its length. The second set of values has scattering in proportion to the density of states, which in doped crystals missed measurements by more, nearly always falling short, and sometimes had the wrong sign.", "Doping only moves the Fermi level in the static crystal's bands, which is crude at 10²¹ per cm³. Phonon drag and polarons are left out, and whether the crystal can be so doped or so heated isn't calculated.", "The remaining notes are on the crystal's structure and ground state.", "In a wide-gap oxide of Ti, V, Nb, Ta, Mo or W, the gap in r²SCAN is typically 0 to 15% below the measured edge of absorption, by our tests."], "caution": "Some of these results are doubtful; see the notes after them.", "structure": {"cell": {"a": 7.484, "b": 9.592, "c": 5.157, "beta": 101.18}, "sites": [["La", "4g", 0, 0.3005, 0], ["Ti", "4i", 0.2292, 0, 0.418], ["O", "2c", 0, 0, 0.5], ["O", "4i", 0.3955, 0, 0.725], ["O", "8j", 0.2437, 0.1552, 0.2221]], "relaxed_in": "r²SCAN", "starting_structure": "a calculated one from the Alexandria database"}, "values": {"net_doping_per_cm3": [1e+18, 1e+19, 1e+20, 1e+21], "seebeck_coefficient_microvolt_per_K": {"300 K": [-739, -540, -343, -155], "600 K": [-802, -604, -406, -208], "900 K": [-830, -631, -433, -233]}, "seebeck_coefficient_with_scattering_by_density_of_states_microvolt_per_K": {"300 K": [-689, -490, -293, -107], "600 K": [-766, -567, -369, -174], "900 K": [-814, -615, -417, -221]}, "seebeck_coefficient_by_axis_microvolt_per_K": {"best conducting": {"300 K": [-745, -546, -349, -158], "600 K": [-802, -603, -405, -206], "900 K": [-827, -628, -430, -230]}, "second": {"300 K": [-714, -516, -319, -131], "600 K": [-784, -586, -387, -190], "900 K": [-817, -619, -420, -221]}, "third": {"300 K": [-784, -585, -388, -195], "600 K": [-837, -638, -440, -240], "900 K": [-856, -658, -459, -259]}}, "conductivity_over_relaxation_time_1e18_per_ohm_m_s": {"300 K": [0.007, 0.07, 0.69, 6.2], "600 K": [0.0044, 0.044, 0.44, 4.0], "900 K": [0.0031, 0.03, 0.3, 2.8]}, "conductivity_over_relaxation_time_by_axis_1e18_per_ohm_m_s": {"best conducting": {"300 K": [0.011, 0.11, 1.1, 10], "600 K": [0.0072, 0.071, 0.71, 6.5], "900 K": [0.0049, 0.049, 0.48, 4.5]}, "second": {"300 K": [0.0074, 0.073, 0.72, 5.7], "600 K": [0.0039, 0.039, 0.38, 3.4], "900 K": [0.0025, 0.025, 0.25, 2.3]}, "third": {"300 K": [0.0025, 0.025, 0.25, 2.6], "600 K": [0.0022, 0.022, 0.22, 2.2], "900 K": [0.0018, 0.018, 0.18, 1.7]}}, "fermi_level_above_the_conduction_band_bottom_eV": {"300 K": [-0.17, -0.11, -0.05, 0.03], "600 K": [-0.39, -0.27, -0.15, -0.02], "900 K": [-0.63, -0.46, -0.28, -0.09]}, "conductivity_mass_in_electron_masses": {"300 K": [4.0, 4.0, 4.1, 4.6], "600 K": [6.4, 6.4, 6.4, 7.0], "900 K": [9.2, 9.2, 9.3, 10]}, "seebeck_mass_in_electron_masses": {"300 K": [6.7, 6.7, 6.7, 6.4], "600 K": [5.5, 5.5, 5.4, 5.1], "900 K": [4.5, 4.5, 4.5, 4.3]}, "highest_power_factor_over_relaxation_time_1e10_W_per_m_K2_s": {"300 K": 15, "600 K": 17, "900 K": 15}, "doping_at_that_power_factor_per_cm3": {"300 K": 8e+20, "600 K": 1e+21, "900 K": 1e+21}, "seebeck_coefficient_at_that_power_factor_microvolt_per_K": {"300 K": -172, "600 K": -208, "900 K": -233}, "gap_of_these_bands_eV": 4.57}, "ground_state": {"method": "r²SCAN", "program": "dft", "energy_above_hull_meV_per_atom": 88, "magnetic_order": "none"}, "notes_on_the_results": {"notes": ["The bands have a gap of 4.57 eV, against a gap of 4.58 eV without spin–orbit coupling. r²SCAN puts empty f bands too low and filled ones too high, so these results would be unreliable if the narrow f bands of La lay near a band edge, which this calculation doesn't tell.", "Within 0.3 eV of their bottom, the conduction bands have minima at the zone-boundary point k = (0.5, 0.5, 0) (one valley), at the zone-boundary point k = (0, 1, 0.5) (one valley, 0.02 eV higher) and at Γ (one valley, 0.07 eV higher). Here k is in the reciprocal axes of the conventional cell. Valleys with a barrier of under 15 meV between them count as one.", "The highest power factor is sought among the dopings of 10¹⁷ to 10²¹ per cm³ that give the coefficient the carriers' own sign, and leave the Fermi level within 0.5 eV of the gap. At 600 and 900 K it is still rising at one of those limits.", "The remaining notes are on the crystal's structure and ground state.", "The crystal lies 88 meV per atom above another structure of this formula, a measured one (COD 1001022) in space group P2_1."]}, "run_times": {"this_property": ["r²SCAN+SOC single point with band energies, 2 runs (11 atoms, 48 k-points): 15 s (bands at 146 k-points) and 20 s (bands at 76 k-points) on 16 vCPUs.", "BoltzTraP2, band interpolation and Boltzmann transport (11 atoms, 17 bands, 182 irreducible k-points): 7 s on 4 vCPUs (Intel Xeon).", "BoltzTraP2, band interpolation and search for valleys (11 atoms, 17 bands, 182 irreducible k-points): 2 s on 4 vCPUs (Intel Xeon).", "Together these used 9.9 vCPU-minutes."]}}